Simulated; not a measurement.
{"formula": "Fe15Co", "space_group": "Pm-3m", "property": "optical response and colour of a metal", "method": {"name": "r²SCAN", "program": "dft", "known_error": "In our tests on 21 metals, its reflectance near 633 nm missed the measured one by 4 percentage points in the median, but by 19 to 28 in copper, TiN and AuAl₂, and in an earlier test by 38 in VN."}, "notes": ["The spectrum is that of independent particles, without local fields or spin–orbit coupling. The free electrons' damping isn't calculated, but taken as 0.1 eV. The transitions between bands are smeared by 0.1 eV, and their lifetimes, which would smooth peaks and dips, are left out.", "A reflectance is a flat surface's at normal incidence, and the colour is that of its mirror reflection in daylight. They and ε are means over polarisations. The film is free-standing and has that mean ε, and the sunlight is AM1.5G. The sphere is far smaller than the wavelength, and a value for a range is a mean over photon energy. The dip is the lowest clear local minimum from 390 to 750 nm, and its place is only rough.", "These are the figures of the magnetic order that is given, and can change much with that order. The plasma energy and colour can be far off if the moments are false.", "The lowest plasmon is taken as the first energy at which ε₁ rises through zero with an ε₂ under 2, or under 5 if that zero is sharp. The strongest peak of energy loss can lie far higher.", "The remaining notes are on the crystal's structure and ground state.", "r²SCAN puts the magnetic metals Cr, Fe and Co too low in energy beside many of their compounds, so one that has been made can seem unstable, most of all where that element is among its competing phases.", "r²SCAN can give a metal moments that are too large, or that the real one lacks, and can choose the wrong order."], "values": {"unscreened_plasma_energy_of_free_electrons_eV": 6.26, "lowest_plasmon_eV": 7.04, "interband_onset_eV": null, "reflectance_percent": {"450 nm": 50, "550 nm": 51, "633 nm": 53, "650 nm": 53}, "permittivity_at_633_nm": {"ε1": -0.55, "ε2": 18}, "dip_in_reflectance": {"wavelength_nm": 390, "reflectance_percent": 47}, "interband_ε2": {"0.5 eV": 14, "0.75 eV": 12, "1 eV": 15, "1.25 eV": 18, "1.5 eV": 20, "2 eV": 18, "3 eV": 15, "5 eV": 6.0}, "plasmonic_quality_−ε1/ε2_at_633_nm": 0.03, "colour_CIELAB": {"L*": 77, "a*": 0, "b*": 2, "C*": 2}, "sunlight_absorbed_by_an_opaque_piece_percent": 39, "daylight_through_a_10_nm_film_percent": 25, "absorption_of_a_small_sphere_in_water_um2_per_um3": {"400 to 700 nm": 15, "700 to 1350 nm": 6.5}, "mean_interband_ε2_from_800_to_2500_nm": 15}, "structure": {"cell": {"a": 5.709}, "sites": [["Fe", "1a", 0, 0, 0], ["Fe", "3c", 0, 0.5, 0.5], ["Fe", "3d", 0.5, 0, 0], ["Fe", "8g", 0.252, 0.252, 0.252], ["Co", "1b", 0.5, 0.5, 0.5]], "relaxed_in": "r²SCAN", "starting_structure": "a calculated one from the Materials Project"}, "ground_state": {"method": "r²SCAN", "program": "dft", "energy_above_hull_meV_per_atom": 3, "magnetic_order": "ferromagnetic"}, "notes_on_the_results": {"notes": ["The mean ε₁ first rises through zero at 2.21 eV, but with an ε₂ of 18 that is too damped to count as a plasmon. The lowest zero that is sharp, or has little loss, is the plasmon at 7.04 eV.", "Up to 8 eV, the mean ε₂ of the transitions between bands has local peaks of 20 at 1.5 eV, 20 at 3.6 eV and 6.1 at 7.7 eV. It is already over 1 at 0.3 eV, the lowest energy that is looked at, so no onset is given. A clear window, in which it stays under 1 just above the plasmon, is looked for only where the plasmon lies under 5 eV.", "The absorption of a small sphere of it in water has no strong, clear peak between 0.5 and 5 eV, but rises to 79 μm² per μm³ by 5 eV. The sphere's plasmon needs ε₁ near −3.5 and a small ε₂."]}, "run_times": {"this_property": ["r²SCAN single point with independent-particle optics (16 atoms, 1,372 k-points, 141 empty bands, spin-polarised): 3.3 h on 16 vCPUs (AMD EPYC)."]}}